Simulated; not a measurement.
{"formula": "PbZrO3", "space_group": "Cm", "property": "dielectric response", "method": {"name": "r²SCAN perturbation theory, at 0 K", "program": "dft", "known_error": "In our tests of r²SCAN on salts of Pb or Bi, without spin–orbit coupling, no electronic permittivity under 10 was compared with a measurement."}, "notes": ["r²SCAN can greatly overstate the polar distortion of a salt of Pb or Bi, and the frequencies and the static permittivity may then be well off.", "The indices and the reflectance, at normal incidence, hold well below the gap and above the vibrations, and the polarisability is by Clausius and Mossotti's relation. A single permittivity is a mean over directions, and the single index and the reflectance follow from the mean electronic permittivity. The principal indices are listed lowest first, and the birefringence is their spread.", "Tensors have x along a and y in the plane of a and b, and a Born tensor is that of the atom at its site's listed position, with a row for each direction of the field. An element's sites are numbered in the structure's order.", "The listed frequencies are harmonic, at Γ and transverse, with each degenerate set given once. Stability away from Γ wasn't calculated.", "The remaining notes are on the crystal's structure and ground state.", "The gap in r²SCAN is typically 20 to 30% too narrow, by our tests.", "With spin–orbit coupling a gap in r²SCAN is usually too narrow, so it needn't be nearer the real one than the gap without."], "caution": "Some of these results are doubtful; see the notes after them.", "values": {"static_permittivity": null, "electronic_permittivity": 5.51, "ionic_permittivity": null, "refractive_index": 2.35, "principal_refractive_indices": [2.313, 2.358, 2.373], "birefringence": 0.06, "reflectance_below_the_gap": 0.162, "electronic_polarisability_Å3_per_formula_unit": 10.5, "static_permittivity_tensor": null, "electronic_permittivity_tensor": [[5.42, 0, 0.1], [0, 5.63, 0], [0.1, 0, 5.49]], "born_charges_e": [{"site": "Pb1", "mean": 3.34, "tensor": [[3.1, 0, 0.12], [0, 3.43, 0], [0.12, 0, 3.51]]}, {"site": "Pb2", "mean": 3.4, "tensor": [[2.99, 0, -0.04], [0, 3.91, 0], [-0.08, 0, 3.3]]}, {"site": "Zr", "mean": 5.73, "tensor": [[5.76, -0.2, 0.2], [-0.26, 5.71, 0.23], [0.21, 0.06, 5.72]]}, {"site": "O1", "mean": -2.96, "tensor": [[-2.0, 0, 0.21], [0, -4.08, 0], [0.3, 0, -2.79]]}, {"site": "O2", "mean": -3.1, "tensor": [[-2.42, 0, 0.29], [0, -4.79, 0], [0.15, 0, -2.08]]}, {"site": "O3", "mean": -3.05, "tensor": [[-2.14, -0.13, -0.22], [-0.21, -2.51, -0.13], [-0.2, -0.07, -4.49]]}, {"site": "O4", "mean": -3.03, "tensor": [[-4.46, 0.2, -0.27], [0.17, -2.44, 0.38], [-0.25, 0.31, -2.2]]}], "infrared_active_frequencies_cm-1": [6, 45, 57, 65, 98, 112, 144, 164, 176, 191, 215, 224, 227, 234, 256, 267, 280, 309, 315, 330, 418, 487, 494, 510, 534, 554, 758], "permittivity_that_each_adds": null, "other_optical_frequencies_cm-1": [], "highest_polar_longitudinal_frequency_cm-1": 760}, "measured": ["Measured on PbZrO3 (Pbam): electronic permittivity 4.8.", "Measured on PbZrO3 (Pbam): refractive index 2.18 (at 589 nm, middle principal value)."], "structure": {"cell": {"a": 8.39, "b": 8.267, "c": 4.203, "beta": 90.6}, "sites": [["Pb", "2a", 0, 0, 0], ["Pb", "2a", 0.4837, 0, 0.9485], ["Zr", "4b", 0.2133, 0.2505, 0.5209], ["O", "2a", 0.1613, 0, 0.5526], ["O", "2a", 0.7129, 0, 0.5795], ["O", "4b", 0.1873, 0.233, 0.0392], ["O", "4b", 0.4516, 0.2193, 0.5635]], "relaxed_in": "r²SCAN", "starting_structure": "a calculated one from the Materials Project"}, "ground_state": {"method": "r²SCAN", "program": "dft", "energy_above_hull_meV_per_atom": 38, "magnetic_order": "none"}, "notes_on_the_results": {"notes": ["The static permittivity is too unsure to count as a result. A polar vibration, at 6 cm⁻¹, is too near zero to tell whether the crystal would distort, since for such a vibration a real frequency under 24 cm⁻¹ can't be told from an imaginary one. As calculated, the static permittivity would be 6656 along b, and from 30.7 to 59.6 in the plane of a and c, with a mean of 2249. The polar vibrations' mean frequency, weighted by what each adds and taken over inverse squares, is only roughly 6 cm⁻¹.", "The lowest optical vibration's kinetic energy is 59% Pb, 30% O and 11% Zr, and the highest one's 99% O.", "The stiffness against its softest strain is too small, or too uncertain, to tell whether the structure is mechanically stable.", "The remaining notes are on the crystal's structure and ground state.", "The crystal's relaxation began in space group Pm with 20 atoms in the primitive cell, and ended within 0.03 Å of the higher symmetry of space group Cm."]}, "run_times": {"this_property": ["r²SCAN DFPT Γ-point phonons, permittivity and Born charges with their ground state (10 atoms, 64 k-points, further k-points of its own for the field's response): 25 s on 16 vCPUs (AMD EPYC).", "r²SCAN DFPT Γ-point phonons with their ground state (10 atoms, 216 k-points): 41 s on 16 vCPUs (AMD EPYC).", "Together these used 18 vCPU-minutes."]}}